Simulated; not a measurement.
{"formula": "C10H8N2O8", "space_group": "P2_1/c", "property": "relaxed structure and formation energy", "method": {"name": "r²SCAN+rVV10", "program": "dft", "known_error": "On molecular and organic crystals with hydrogen in our tests, none with a Hubbard U, it put 14 formation energies 0.1 eV per atom below their measured enthalpies, and made volumes 5% too small, on average. Its competing phases and elements may have used any of our builds. Put on one zero, their energies agreed within 0.13 meV per atom in nine of ten, but about one magnetic run in fifty ended in another state."}, "notes": ["The hull is built from a list of measured and predicted phases of these elements, in the same method. Most of those were relaxed by a learned potential and then loosely by DFT, which in a few left the potential's cell as it was.", "The formation energy leaves out zero-point energy, which matters with so much hydrogen.", "The cohesive energy is relative to free atoms, and not to free molecules.", "An organic compound can lie far above the hull and still keep, since its bonds change only over high barriers.", "The groups are judged by their atoms' distances, and leave out bonds to metals.", "A label such as C1 counts that element's sites, in the structure's order.", "The formation energy is relative to graphite, H₂ molecules, O₂ molecules and N₂ molecules.", "Our list of phases has no other structure of this formula, so none was compared.", "In a crystal of molecules, the gap in r²SCAN+rVV10 was typically 35 to 45% narrower than by G₀W₀ in our tests."], "structure": {"cell": {"a": 6.757, "b": 10.095, "c": 7.948, "beta": 108.66}, "sites": [["C", "4e", 0.0565, 0.1272, 0.4824], ["C", "4e", 0.1002, 0.6098, 0.9421], ["C", "4e", 0.1532, 0.2482, 0.9473], ["C", "4e", 0.1525, 0.0212, 0.4264], ["C", "4e", 0.3128, 0.075, 0.3548], ["H", "4e", 0.1759, 0.6923, 0.9], ["H", "4e", 0.2491, 0.5255, 0.43], ["H", "4e", 0.3976, 0.5784, 0.3295], ["H", "4e", 0.526, 0.1617, 0.9152], ["O", "4e", 0.1137, 0.1339, 0.972], ["O", "4e", 0.3193, 0.605, 0.4082], ["O", "4e", 0.4182, 0.2047, 0.8087], ["O", "4e", 0.4282, 0.0169, 0.2901], ["N", "4e", 0.307, 0.211, 0.3767]], "relaxed_in": "r²SCAN+rVV10", "before_relaxation": {"source": "a measured one from the Crystallography Open Database", "space_group": "P2_1/c", "cell": {"a": 6.874, "b": 10.189, "c": 8.099, "beta": 106.58}, "sites": [["C", "4e", 0.0533, 0.1261, 0.4824], ["C", "4e", 0.1025, 0.607, 0.9438], ["C", "4e", 0.1462, 0.2492, 0.9471], ["C", "4e", 0.1515, 0.0225, 0.4283], ["C", "4e", 0.3104, 0.0776, 0.3567], ["H", "4e", 0.1688, 0.676, 0.9076], ["H", "4e", 0.249, 0.543, 0.433], ["H", "4e", 0.387, 0.5849, 0.337], ["H", "4e", 0.499, 0.1686, 0.897], ["O", "4e", 0.1046, 0.1375, 0.9712], ["O", "4e", 0.3212, 0.6115, 0.4136], ["O", "4e", 0.4071, 0.2024, 0.8079], ["O", "4e", 0.4261, 0.0217, 0.2938], ["N", "4e", 0.2993, 0.2115, 0.3777]]}}, "values": {"formation_energy_eV_per_atom": -0.513, "energy_above_hull_meV_per_atom": 277, "cohesive_energy_eV_per_atom": 5.09, "band_gap_eV": 2.06, "gap_is_direct": false, "least_direct_gap_eV": 2.12, "density_g_per_cm3": 1.84, "volume_Å3_per_atom": 9.17, "magnetic_order": "none", "covalent_groups_of_non_metals_per_formula_unit": {"C10H4N2O6": 1, "H2O": 2}, "dimensions_of_bonding": 0, "is_polar": false, "nearest_neighbours_Å": {"H–O": 0.98, "C–H": 1.09, "C–O": 1.21, "O–N": 1.36, "C–C": 1.39}, "neighbours": {"C1 and C4": "3 C at 1.39 to 1.48 Å", "C2": "1 H at 1.09 Å and 2 C at 1.39 Å (C–C–C 114°)", "C3 and C5": "1 O at 1.21 Å, 1 N at 1.39 Å and 1 C at 1.48 Å", "H1": "1 C at 1.09 Å", "H2 and H3": "1 O at 0.98 Å, facing 1 O at 1.84 to 1.93 Å (O–H···O 172 to 179°)", "H4": "1 O at 1.02 Å, facing 1 O at 1.57 Å (O–H···O 174°)", "O1 and O4": "1 C at 1.21 Å", "O2": "2 H at 0.98 Å (106° apart)", "O3": "1 H at 1.02 Å and 1 N at 1.36 Å", "N": "1 O at 1.36 Å and 2 C at 1.39 Å"}, "lowest_mixture_of_other_formulas": [{"formula": "NH4HCO3", "space_group": "Pccn", "share_of_atoms": 0.536, "formation_energy_eV_per_atom": -0.965, "structure_is_from": "the Materials Project"}, {"formula": "C", "share_of_atoms": 0.232}, {"formula": "CO2", "space_group": "Pa-3", "share_of_atoms": 0.161, "formation_energy_eV_per_atom": -1.384, "structure_is_from": "the Materials Project"}, {"formula": "C3H3O3N3", "space_group": "C2/c", "share_of_atoms": 0.071, "formation_energy_eV_per_atom": -0.711, "structure_is_from": "the Materials Project"}], "energy_above_that_mixture_meV_per_atom": 277}, "measured": ["Measured at an unlisted temperature: a = 6.874 Å, b = 10.189 Å, c = 8.099 Å and β = 106.58° (Centore and Carella, Acta Crystallographica E, 2013; COD 2238245). The relaxed volume is 5.5% smaller. In the measured cell, the relaxed fractional coordinates put every atom but H within 0.08 Å of its measured place, and every H within 0.22 Å. A measured place of H is often rough, above all where it was found with X-rays, which hardly see H and put it too near the atom that it is bonded to."], "notes_on_the_results": {"notes": ["DFT reaches this structure both by itself and after a learned potential has taken the relaxation's first steps. No distortion of lower symmetry was looked for, except any that an order of spins or orbitals brings, so the crystal may be unstable against one.", "Its volume ends 6% smaller than in the measured structure from which it began. The calculation leaves out thermal and zero-point expansion.", "The strongest bonds, judged by their lengths, form separate C₁₀H₄O₆N₂ and H₂O groups, and the shortest contact between those is H–O at 1.57 Å. Between atoms other than H it is O–O at 2.58 Å.", "No moments survive from a start with parallel spins.", "The band gap is indirect, from the zone-boundary point k = (0.5, 0, 0) to Γ. The least direct gap lies at Γ. Here k is in the reciprocal axes of the conventional cell."]}, "run_times": {"relaxation_and_ground_state": ["The learned potential PET-MAD, first guess at the structure, which DFT may not use (56 atoms): 26 s on 4 vCPUs (Intel Xeon).", "r²SCAN+rVV10 single point, 2 runs (56 atoms, 20 k-points, spin-polarised): 7 to 19 s each on 16 vCPUs.", "r²SCAN+rVV10 relaxation, 5 runs (56 atoms): from 7 s (20 k-points, 2 steps) to 24 s (90 k-points, 2 steps) on 16 vCPUs, summing to 79 s.", "r²SCAN+rVV10 single point with band energies, 2 runs (56 atoms, 20 k-points): 10 s (bands at 18 k-points) and 27 s (bands at 60 k-points) on 16 vCPUs.", "Together these used 40 vCPU-minutes."]}}